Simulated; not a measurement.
{"formula": "CaMn2O4", "space_group": "Fddd", "property": "magnetocrystalline anisotropy and orbital moments", "method": {"name": "r²SCAN with spin–orbit coupling, in the projected form, by second variation, without the spins' canting", "program": "dft", "known_error": "Our tests hardly cover such a crystal, and so don't give its error. r²SCAN has no unique form for spins that can tilt. On 60 random magnets with small cells, in the DFT code but with older PAW data and coarser k-meshes, the spin–orbit part in its multicollinear form, which we trust less, differed from the projected form's by a median of 21%, and had the other sign for 6."}, "notes": ["In the calculated order, spins are opposed in all of the Mn–Mn pairs at 2.85 Å and in none at 3.16 Å. The real crystal's pattern can be another.", "None of the insulators with first-row d³ or high-spin d⁵ ions that we set against measurement had a measured anisotropy over 0.3 meV per magnetic atom. Where the calculated one was larger, PBE and r²SCAN have differed by as much as a factor of two or three.", "The anisotropy is for 0 K, and includes the dipolar energy. We haven't tested the orbital moments against measurements.", "The remaining notes are on the crystal's structure and ground state.", "In our tests on oxides, the gap in r²SCAN with a U missed measured ones by 0.5 eV on average, and was about as often too wide as too narrow.", "r²SCAN+U can choose the wrong magnetic order, or give one to a crystal that really has none."], "caution": "Some of these results are doubtful; see the notes after them.", "structure": {"origin_choice": 2, "cell": {"a": 6.875, "b": 9.093, "c": 10.583}, "sites": [["Ca", "8a", 0.125, 0.125, 0.125], ["Mn", "16d", 0.5, 0.5, 0.5], ["O", "32h", 0.0234, 0.2909, 0.981]], "relaxed_in": "r²SCAN+U (U = 1.7 eV on Mn)", "starting_structure": "a calculated one from the Alexandria database"}, "values": {"anisotropy_constant_MJ_per_m3": 2.38, "anisotropy_energy_meV_per_magnetic_atom": 0.61, "easy_axis": "c", "hard_axis": "b", "direction_is_clear_of_the_known_error": null, "orbital_moments_μB": {"spins along c": {"Mn": -0.017}, "spins along a": {"Mn": -0.001}}}, "ground_state": {"method": "r²SCAN+U", "program": "dft", "energy_above_hull_meV_per_atom": 50, "magnetic_order": "antiferromagnetic"}, "notes_on_the_results": {"notes": ["These values may be far off, even in sign, since it is an insulator whose Mn has 4 of one spin's d orbitals, and none of the other's, over 80% full.", "Spin–orbit coupling is added to the collinear state by second variation. In r²SCAN the spin moments within atomic spheres are Mn ±3.21, O ±0.04 μB. This calculation leaves out the U, so its moments and gap differ from the ground state's. Without spin–orbit coupling, and on a rough k-mesh, the gap is about 1.9 eV.", "The easiest direction comes out as c. Spins along a cost 0.61 meV per magnetic atom more, and along b, the hardest, 0.69. The barrier between the first two is K = 2.38 MJ/m³.", "In meV per magnetic atom, the energy along a less that along c is made of +0.59 from spin–orbit coupling in second variation and +0.03 from the dipolar fields between the atoms (without a sample's shape). Half the change in each element's spin–orbit energy is Ca +0.00, Mn +0.60, O −0.01. That splits what two elements cause together equally between them, and would add up to the first part if second order were exact.", "Orbital moments are means over a site's atoms, projected on orthogonalised (Löwdin) atomic orbitals, in second variation, and positive where parallel to the atom's spin.", "The dipolar part is summed over the spin density of the run without spin–orbit coupling. It leaves out each atom's field on itself, taking an atom to be all the points that lie nearest to it. With touching spheres as the atoms, it would be +0.05 meV per magnetic atom, in place of +0.03.", "In its projected form, r²SCAN sees the spin density only along the direction that is being tested, so a tilt of the spins away from that direction has no exchange field. Symmetry lets the spins cant when they lie along some of these directions. The projected form leaves out the energy of that canting, which can exceed the whole anisotropy, and reverse its sign. Second variation in the multicollinear form, which includes canting but can also give an ion a false anisotropy, above all one of spin ½, would make the whole energy along a less that along c +0.59 meV per magnetic atom, in place of +0.61.", "The finest k-mesh has 512 points, with a smearing of 0.05 eV. The directions are compared by their free energies at that smearing. The PAW data and the cutoff, of 594 eV, are the defaults of the DFT code.", "The remaining notes are on the crystal's structure and ground state.", "The crystal lies 50 meV per atom above another structure of this formula, a measured one (COD 9012372) in space group Pbcm."]}, "run_times": {"this_property": ["r²SCAN single point (14 atoms, 4×4×4 k-mesh, spin-polarised): 22 s on 4 vCPUs (Intel Xeon).", "NumPy and SciPy, dipolar sum over the spin density: 10 s on 4 vCPUs (Intel Xeon).", "r²SCAN single point with force-theorem magnetic anisotropy, continued from the converged state, 2 runs (14 atoms, 4×4×4 k-mesh, 8×8×8 k-mesh for the non-self-consistent bands, spin-polarised): 3.3 to 4.5 min each on 4 vCPUs (Intel Xeon).", "Together these used 33 vCPU-minutes."]}}